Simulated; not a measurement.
{"formula": "Ta2MnRu", "space_group": "Fm-3m", "property": "optical response and colour of a metal", "method": {"name": "r²SCAN", "program": "dft", "known_error": "In our tests on 21 metals, its reflectance near 633 nm missed the measured one by 4 percentage points in the median, but by 19 to 28 in copper, TiN and AuAl₂, and in an earlier test by 38 in VN."}, "notes": ["The spectrum is that of independent particles, without local fields or spin–orbit coupling. The free electrons' damping isn't calculated, but taken as 0.1 eV. The transitions between bands are smeared by 0.1 eV, and their lifetimes, which would smooth peaks and dips, are left out.", "A reflectance is a flat surface's at normal incidence, and the colour is that of its mirror reflection in daylight. They and ε are means over polarisations. The film is free-standing and has that mean ε, and the sunlight is AM1.5G. The sphere is far smaller than the wavelength, and a value for a range is a mean over photon energy.", "The lowest plasmon is taken as the first energy at which ε₁ rises through zero with an ε₂ under 2, or under 5 if that zero is sharp. The strongest peak of energy loss can lie far higher. Over 8 eV ε₁ often grazes zero, so the plasmon can be many eV wide, and another zero could have counted. Its energy hasn't been tested against measurement."], "values": {"unscreened_plasma_energy_of_free_electrons_eV": 4.48, "lowest_plasmon_eV": 13.46, "interband_onset_eV": null, "reflectance_percent": {"450 nm": 58, "550 nm": 57, "633 nm": 55, "650 nm": 54}, "permittivity_at_633_nm": {"ε1": 19, "ε2": 28}, "interband_ε2": {"0.5 eV": 60, "0.75 eV": 31, "1 eV": 21, "1.25 eV": 16, "1.5 eV": 17, "2 eV": 28, "3 eV": 32, "5 eV": 16}, "colour_CIELAB": {"L*": 80, "a*": -1, "b*": -2, "C*": 3}, "sunlight_absorbed_by_an_opaque_piece_percent": 43, "daylight_through_a_10_nm_film_percent": 13, "absorption_of_a_small_sphere_in_water_um2_per_um3": {"400 to 700 nm": 6.8, "700 to 1350 nm": 4.7}, "mean_interband_ε2_from_800_to_2500_nm": 26}, "structure": {"cell": {"a": 6.207}, "sites": [["Ta", "8c", 0.25, 0.25, 0.25], ["Mn", "4a", 0, 0, 0], ["Ru", "4b", 0.5, 0.5, 0.5]], "relaxed_in": "r²SCAN", "starting_structure": "a calculated one from the Alexandria database"}, "ground_state": {"method": "r²SCAN", "program": "dft", "energy_above_hull_meV_per_atom": 63, "magnetic_order": "none"}, "notes_on_the_results": {"notes": ["The mean ε₁ first rises through zero at 1.11 eV, but with an ε₂ of 19 that is too damped to count as a plasmon. The lowest zero that is sharp, or has little loss, is the plasmon at 13.46 eV.", "Up to 8 eV, the mean ε₂ of the transitions between bands has local peaks of 35 at 2.5 eV and 18 at 5.6 eV. It is already over 1 at 0.3 eV, the lowest energy that is looked at, so no onset is given. A clear window, in which it stays under 1 just above the plasmon, is looked for only where the plasmon lies under 5 eV.", "Between 0.5 and 5 eV, a small sphere of it in water absorbs with its most prominent peak at 1.16 eV, where its cross-section for each volume is 6.1 μm² per μm³ and ε is 2.6 + 18i. By 5 eV that cross-section has risen further, to 34. The sphere's plasmon needs ε₁ near −3.5 and a small ε₂."]}, "run_times": {"this_property": ["r²SCAN single point with independent-particle optics (4 atoms, 1,024 k-points, 68 bands, k·p interpolation between the k-points): 41 s on 4 vCPUs (Intel Xeon)."]}}